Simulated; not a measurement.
{"formula": "Ca6GaN5", "space_group": "P6_3/mcm", "property": "surface energy and band edges", "of": {"face": "(1 0 -1 1)", "terminations": ["Ca, with N at 0.23 Å and CaN at 0.86 Å beneath it as cut", "Ca, with GaN at 0.63 Å beneath it as cut"]}, "method": {"name": "r²SCAN on a slab", "program": "dft"}, "notes": ["The cut isn't flat, but goes round some atoms.", "The cut breaks 16.7 Ca–N (2.41 to 2.77 Å) and 1.2 Ga–N (1.86 Å) bonds per nm², for the two new faces together.", "The slab's two sides differ, so its energy and stress are their means, and any pair of numbers is in the order of the terminations.", "The slab is bare and stoichiometric. A learned potential (PET-OMat) chose its cut."], "caution": "Some of these results are doubtful; see the notes after them.", "values": {"mean_surface_energy_J_per_m2": null, "ionisation_energy_eV": null, "electron_affinity_eV": null}, "structure": {"cell": {"a": 6.287, "c": 12.131}, "sites": [["Ca", "12k", 0.4099, 0, 0.1228], ["Ga", "2a", 0, 0, 0.25], ["N", "4d", "1/3", "2/3", 0], ["N", "6g", 0.7036, 0, 0.25]], "relaxed_in": "r²SCAN", "starting_structure": "a calculated one from the Materials Project", "slab": {"atoms": 120, "thickness_A": 24.8, "surface_cell": {"a": 6.29, "b": 13.66, "gamma": 76.7}}}, "ground_state": {"method": "r²SCAN", "program": "dft", "energy_above_hull_meV_per_atom": 0, "magnetic_order": "none"}, "notes_on_the_results": {"notes": ["As cut, the slab has an electric field inside, from a polar cut or from charge that passes between its sides, and it wasn't relaxed. Another termination of this face needn't have one. Such a field tilts a slab's levels, and makes its energy depend on its thickness. So its figures are unreliable, and none is given as a value.", "The remaining notes are on the crystal's structure and ground state.", "At its size, the gap in r²SCAN is typically 20 to 40% too narrow, by our tests, and can be under half the real one."], "on_the_method": {"known_error": "None applies, since it gives no value."}}, "run_times": {"this_property": ["The learned potential PET-OMat, first guess at the structure, which DFT may not use (24 atoms): 8 s on 4 vCPUs (Intel Xeon).", "The learned potential PET-OMat, screening and relaxations of candidate slabs, 4 runs: from 74 s (at most 128 atoms, 1 face) to 9.7 min (at most 128 atoms, 12 faces) on 16 vCPUs (AMD EPYC), summing to 17 min.", "r²SCAN relaxation in a fixed cell, 8 runs (cell with vacuum): from 34 s (72 atoms, 3 k-points, 6 steps) to 4.5 min (96 atoms, 24 k-points, 5 steps) on 16 vCPUs (AMD EPYC), summing to 16 min.", "r²SCAN single point, 17 runs: from 21 s (72 atoms, 2 k-points, cell with vacuum) to 14 min (120 atoms, 36 k-points, cell with vacuum) on 16 vCPUs (AMD EPYC), summing to 62 min.", "r²SCAN single point, 3 runs: from 33 s (24 atoms, 40 k-points) to 46 s (48 atoms, 16 k-points) on 4 vCPUs (AMD EPYC), summing to 2.0 min.", "r²SCAN single point with band energies, 3 runs (cell with vacuum): from 3.5 min (120 atoms, 8 k-points, bands at 14 k-points) to 8.9 min (96 atoms, 45 k-points, bands at 14 k-points) on 16 vCPUs (AMD EPYC), summing to 19 min.", "r²SCAN single point with band energies, 2 runs (24 atoms, bands at 1 k-point): 16 s (32 k-points) and 20 s (75 k-points) on 4 vCPUs (AMD EPYC).", "HSE06 single point with band energies (24 atoms, 75 k-points, bands at 1 k-point): 64 s on 16 vCPUs (AMD EPYC).", "HSE06 single point, 2 runs (cell with vacuum): 48 min (48 atoms, 8 k-points) and 59 min (72 atoms, 2 k-points) on 16 vCPUs (AMD EPYC).", "HSE06 single point (72 atoms, 8 k-points, cell with vacuum): 2.2 h on 32 vCPUs (AMD EPYC).", "Together these used 129 vCPU-hours.", "These runs were for 5 cuts of its faces together."]}}